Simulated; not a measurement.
{"formula": "CoSnO3", "space_group": "R3c", "property": "surface energy and band edges", "of": {"face": "(0 0 0 1)", "terminations": ["Sn, with 3 O at 0.94 Å beneath it as cut", "Co, with 3 O at 0.75 Å beneath it as cut"]}, "method": {"name": "r²SCAN+U (U = 2.3 eV on Co) on a slab, with HSE06 for the band edges that are marked so", "program": "dft"}, "notes": ["The cut breaks 12.4 Co–O (2.24 Å) and 12.4 Sn–O (2.12 Å) bonds per nm², for the two new faces together.", "The slab's two sides differ, so its energy and stress are their means, and any pair of numbers is in the order of the terminations.", "The slab is bare and stoichiometric. A learned potential (PET-OMat) chose its cut and starting positions, from which r²SCAN+U relaxed it, with its middle held.", "The values leave out spin–orbit coupling.", "The remaining notes are on the crystal's structure and ground state.", "In our tests on oxides, the gap in r²SCAN with a U missed measured ones by 0.5 eV on average, and was about as often too wide as too narrow.", "r²SCAN+U can choose the wrong magnetic order, or give one to a crystal that really has none."], "caution": "Some of these results are doubtful; see the notes after them.", "values": {"mean_surface_energy_J_per_m2": null, "ionisation_energy_eV": null, "electron_affinity_eV": null}, "structure": {"cell": {"a": 5.285, "c": 13.996}, "sites": [["Co", "6a", 0, 0, 0], ["Sn", "6a", 0, 0, 0.2128], ["O", "18b", 0.0382, 0.3601, 0.2796]], "relaxed_in": "r²SCAN+U (U = 2.3 eV on Co)", "starting_structure": "a calculated one from the Alexandria database", "slab": {"atoms": 50, "thickness_A": 23.3, "surface_cell": {"a": 5.28, "b": 5.28, "gamma": 120.0}}}, "ground_state": {"method": "r²SCAN+U", "program": "dft", "energy_above_hull_meV_per_atom": 11, "magnetic_order": "antiferromagnetic"}, "notes_on_the_results": {"notes": ["Those differ slightly, which adds to the error of any difference between the runs, and can by itself fail a check.", "The slab, or the cell that it's set against, may not have kept the crystal's state of spins and orbitals, since the slab has under a quarter of that cell's gap. So its figures are unreliable, and none is given as a value.", "In the slab's middle, the orbitals that have a U started from the crystal's own filling. Near its faces they went on from a thinner slab's, which had started from that too. The free atoms were slightly shaken. Some or all of the outer Co ions ended in another filling than the crystal's. The outer ions' other fillings weren't searched, and one may lie lower."], "on_the_method": {"known_error": "None applies, since it gives no value."}}, "run_times": {"this_property": ["The learned potential PET-OMat, first guess at the structure, which DFT may not use (10 atoms): 8 s on 4 vCPUs (AMD EPYC).", "The learned potential PET-OMat, screening and relaxations of candidate slabs, 4 runs (at most 96 atoms): from 63 s (1 face) to 2.4 min (13 faces) on 16 vCPUs, summing to 6.1 min.", "r²SCAN+U single point (50 atoms, 16 k-points, spin-polarised, cell with vacuum): 18 min on 16 vCPUs (Intel Xeon).", "r²SCAN+U single point (50 atoms, 121 k-points, spin-polarised, cell with vacuum): 71 min on 32 vCPUs (Intel Xeon).", "r²SCAN+U single point, 5 runs (spin-polarised): from 22 s (10 atoms, 96 k-points) to 79 s (20 atoms, 72 k-points) on 4 vCPUs (Intel Xeon), summing to 3.7 min.", "r²SCAN+U single point, 22 runs (spin-polarised): from 28 s (30 atoms, 16 k-points, cell with vacuum) to 18 min (50 atoms, 110 k-points, cell with vacuum) on 16 vCPUs, summing to 2.0 h.", "r²SCAN+U single point (100 atoms, 66 k-points, spin-polarised, cell with vacuum): 31 min on 32 vCPUs (Intel Xeon).", "r²SCAN+U relaxation in a fixed cell, with its SCF unconverged (30 atoms, 16 k-points, spin-polarised, cell with vacuum): 7.2 min on 16 vCPUs (Intel Xeon).", "r²SCAN+U relaxation in a fixed cell (30 atoms, 16 k-points, spin-polarised, cell with vacuum, 11 steps): 56 min on 16 vCPUs (Intel Xeon).", "r²SCAN+U relaxation in a fixed cell, 18 runs (spin-polarised): from 19 s (10 atoms, 96 k-points, 5 steps) to 14 min (50 atoms, 49 k-points, cell with vacuum, 6 steps) on 16 vCPUs, summing to 74 min.", "r²SCAN+U single point with band energies, 2 runs (spin-polarised, cell with vacuum): 4.4 min (60 atoms, 24 k-points, bands at 29 k-points) and 11 min (50 atoms, 121 k-points, bands at 38 k-points) on 16 vCPUs (Intel Xeon).", "r²SCAN+U single point with band energies (10 atoms, 4×4×4 k-mesh, bands at 1 k-point, spin-polarised): 20 s on 4 vCPUs (Intel Xeon).", "HSE06 single point with band energies (10 atoms, 4×4×4 k-mesh, bands at 1 k-point, spin-polarised): 38 s on 16 vCPUs (AMD EPYC).", "HSE06 single point, with its SCF unconverged, 2 runs (spin-polarised, cell with vacuum): 14 min (30 atoms, 16 k-points) and 28 min (60 atoms, 12 k-points) on 16 vCPUs (Intel Xeon).", "HSE06 single point, 3 runs (spin-polarised, cell with vacuum): from 82 min (40 atoms, 9 k-points) to 2.6 h (30 atoms, 16 k-points) on 16 vCPUs (Intel Xeon), summing to 6.3 h.", "HSE06 single point, unfinished (60 atoms, 12 k-points, spin-polarised, cell with vacuum): 6.7 h on 16 vCPUs (AMD EPYC).", "Together these used 354 vCPU-hours.", "These runs were for 5 cuts of its faces together."]}}